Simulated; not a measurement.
{"film": "amorphous Si₄O₅N₂", "gas": "NO", "method": "Plane-wave PAW DFT in VASP 6.6.1, at Γ, in fixed periodic cells with one neutral molecule or atom of the gas. The learned potential PET-MAD-S 1.6, with D3, proposed the sites and paths, and chose the optimiser's steps. It knows no spin, so it was shown N₂ in place of NO. The search can therefore miss places where NO takes an electron from the film or reacts with it. Any structure here was then relaxed on r²SCAN+rVV10's own forces, with a cutoff of 400 eV and VASP's standard PAW datasets for most non-metals. Those settings also gave the vibrations, and leave multiple bonds such as N₂'s about 1% too long. Energies are single points at those structures, with more accurate datasets and a cutoff of 600 eV, in r²SCAN+rVV10, rev-vdW-DF2, PBE0-D3(BJ) and r²SCAN. The last lacks long-range dispersion, and any of them may prefer another site or path than the first's. NO is held in its doublet, and DFT tried it both ways round at each proposed place. Energies have no zero-point or thermal term, unless they say so.", "cells": "The film is modelled by 6 periodic cells, with no surface, which were chosen from 32 for a low energy, a wide gap and few dangling bonds. First learned NEP potentials quenched them from the melt at a median of about 4 K/ps and a chosen density, with springs against gas molecules, and the learned PET-MAD-S 1.6 annealed those. r²SCAN, in an earlier build of our DFT code, then aged each by keeping whichever of over 100 local disturbances lowered it, and r²SCAN+rVV10 relaxed it to zero stress. This case tried 5 of them, with their atoms relaxed again in VASP.", "check_against_measurements": "This case has no verdict of its own. r²SCAN+rVV10's medians, with zero-point energy, were compared with measurements by marks that were set beforehand. For He, Ne, H₂, O₂, Ar and N₂ in plain, melt-quenched amorphous SiO₂ they're 0.07 eV from silica glass's heats of solution on average, and five bind too strongly. That passes the mark of 0.1 eV, but is 64% of their mean size, so it shows little more than that they're small. SiO₂ of ordinary density that was built by bond switching does the same.", "known_errors": "These are in r²SCAN+rVV10, with percentages of the values' mean size. A case's cells scatter by 0.12 eV (33%) on average, as a standard deviation, so a median of five is itself rough. In cells of 22 films, nearly all of light elements, eight k-points, relaxing at the final settings, or single points in a second code (our DFT code) each moved the value by at most 0.006 eV (under 2%) on average, as did eight copies of the cell with one molecule, in the learned potential. A harder search from another seed found a site more than 0.05 eV lower in 1 of 30 cells, by 0.38 eV (57% of that one).", "film_alone": {"atoms_in_a_cell": {"N": 20, "O": 50, "Si": 40}, "density_g_per_cm3": 2.5, "median_gap_at_Γ_eV": {"r²SCAN+rVV10": 4.25, "rev-vdW-DF2": 3.69, "PBE0-D3(BJ)": 6.07, "r²SCAN": 4.33}}, "definitions": "A cell's energy of solution is that of moving one molecule or atom from the vacuum to the lowest site found in that cell, and is negative where it binds. The gas has to stay whole, with no new covalent bond, though it may bind to a metal's ion, and H₂O, NH₃, HF and H₂ to any cation. The potential relaxed it from dozens of starts in each cell, and r²SCAN+rVV10 from the lowest few of those. A real film also has rare sites that cells so small lack, which could hold the first of a gas more tightly. The gas's vibrations are harmonic, with the film held. One whose force constant is negative or under 0.05 eV/Å² is listed as soft, and is raised to that wherever it's used. The film's strain energy is that of its atoms as they stand, with the gas taken away, minus the relaxed film's. Two of the film's atoms count as bonded up to 0.33 Å beyond their covalent radii's sum, but not a metal to a metal, Si or Ge, nor two cations that only share an edge. A bond is listed as broken or made only if their distance also changes by more than 0.5 Å.", "cells_with_a_value": 5, "doubts": ["Some of these results are doubtful; see the notes after them."], "free_gas_in_r²SCAN+rVV10": {"bonds_Å": [1.165], "wavenumbers_per_cm": [1990]}, "median_energy_of_solution_eV": {"r²SCAN+rVV10": -0.34, "rev-vdW-DF2": -0.24, "PBE0-D3(BJ)": -0.21, "r²SCAN": -0.04}, "methods_with_dispersion_agree": {"on_the_sign": true, "spread_eV": 0.13, "as_a_percent_of_r²SCAN+rVV10's": 38}, "r²SCAN+rVV10's_median_with_the_gas's_zero-point_energy_eV": -0.29, "by_cell": {"cell 1": {"energy_above_the_free_gas_eV": {"r²SCAN+rVV10": -0.38, "rev-vdW-DF2": -0.31, "PBE0-D3(BJ)": -0.28, "r²SCAN": -0.12}, "r²SCAN+rVV10": {"zero-point_energy_above_the_free_gas's_eV": 0.03, "gas's_wavenumbers_per_cm": [60, 80, 90, 120, 170, 1970], "gas's_bonds_Å": [1.166], "nearest_contacts_Å": "N···O 2.77, N···O 2.86, O···O 2.92, O···N 3.13, O···O 3.15, O···O 3.20", "gas's_Bader_charge": -0.03, "gas's_share_of_its_free_spin": 0.97, "from_its_centre_to_the_untouched_film's_nearest_atom_Å": 2.94, "film's_largest_move_Å": "O 0.04", "film's_strain_energy_eV": 0.0, "film's_bonds_changed": "none", "gas's_atoms_from_its_centre_Å": "N -0.10 -0.51 -0.33; O 0.09 0.45 0.29", "film's_atoms_within_4_Å_of_that_centre": "O 0.54 0.37 -2.88; O -2.03 -0.12 2.21; O -1.04 -2.37 1.63; O 2.37 -0.96 1.94; N 1.68 2.50 -1.47; O 3.29 0.75 0.11; Si -2.95 0.97 1.54; O 0.21 0.35 3.55; N -3.46 0.88 -0.10; Si 3.17 0.42 1.68; O 2.30 1.63 2.28; O -2.23 2.40 1.58; Si -1.84 -1.59 2.81; Si 1.61 1.61 -2.96; Si 1.07 1.68 3.30; Si 3.23 1.77 -1.13; Si -0.66 -0.23 -3.79; Si -1.50 -3.52 0.59; O 0.13 2.83 2.70; N -2.08 -3.18 -1.01"}}, "cell 2": {"energy_above_the_free_gas_eV": {"r²SCAN+rVV10": -0.28, "rev-vdW-DF2": -0.17, "PBE0-D3(BJ)": -0.16, "r²SCAN": -0.01}, "r²SCAN+rVV10": {"zero-point_energy_above_the_free_gas's_eV": 0.04, "gas's_wavenumbers_per_cm": [50, 90, 160, 180, 210, 1950], "gas's_bonds_Å": [1.168], "nearest_contacts_Å": "N···O 2.72, O···O 2.79, N···O 2.81, O···O 2.86, O···O 3.01, O···Si 3.15", "gas's_Bader_charge": -0.02, "gas's_share_of_its_free_spin": 0.97, "from_its_centre_to_the_untouched_film's_nearest_atom_Å": 2.69, "film's_largest_move_Å": "O 0.10", "film's_strain_energy_eV": 0.03, "film's_bonds_changed": "none", "gas's_atoms_from_its_centre_Å": "N -0.61 0.02 0.12; O 0.53 -0.02 -0.11", "film's_atoms_within_4_Å_of_that_centre": "O 0.66 -1.52 2.24; O -0.16 2.48 -1.32; O -1.56 0.55 -2.37; O -0.08 -2.94 -0.49; O -0.86 0.39 2.90; Si -0.55 1.76 -2.74; Si 2.20 -1.84 1.85; O 0.75 0.92 -3.21; Si 1.47 -2.96 -0.90; O 1.57 -2.16 -2.32; O 3.00 -0.42 1.86; Si 0.12 -0.72 3.55; N 2.57 -2.59 0.38; O -2.62 -2.73 0.30; Si 0.94 3.61 -0.90; Si -1.40 -3.74 -0.03"}}, "cell 3": {"energy_above_the_free_gas_eV": {"r²SCAN+rVV10": -0.38, "rev-vdW-DF2": -0.33, "PBE0-D3(BJ)": -0.3, "r²SCAN": -0.12}, "r²SCAN+rVV10": {"zero-point_energy_above_the_free_gas's_eV": 0.03, "gas's_wavenumbers_per_cm": [40, 70, 110, 150, 170, 1970], "gas's_bonds_Å": [1.166], "nearest_contacts_Å": "N···O 2.88, O···O 2.94, N···O 3.07, N···N 3.22, N···O 3.28, N···Si 3.30", "gas's_Bader_charge": -0.02, "gas's_share_of_its_free_spin": 0.97, "from_its_centre_to_the_untouched_film's_nearest_atom_Å": 2.89, "film's_largest_move_Å": "O 0.03", "film's_strain_energy_eV": 0.0, "film's_bonds_changed": "none", "gas's_atoms_from_its_centre_Å": "N 0.53 -0.29 0.14; O -0.47 0.25 -0.13", "film's_atoms_within_4_Å_of_that_centre": "O -0.34 1.02 2.71; O -1.03 -2.64 1.36; N 0.09 -1.40 -2.85; O 3.07 0.82 -0.66; O 1.44 0.84 -2.80; O -1.96 -2.51 -1.14; Si -2.35 -2.60 0.39; Si 2.83 0.24 -2.16; Si -1.42 -2.11 -2.60; Si 1.31 -2.48 -2.35; N 0.67 -3.49 -1.26; N -3.47 -1.32 0.72; Si -1.90 1.42 2.98; N 2.81 -1.48 -2.14; O 0.01 3.62 1.28; Si 1.07 1.24 3.49; Si 0.56 -0.11 -3.83; N 2.04 2.23 2.53"}}, "cell 4": {"energy_above_the_free_gas_eV": {"r²SCAN+rVV10": -0.34, "rev-vdW-DF2": -0.24, "PBE0-D3(BJ)": -0.21, "r²SCAN": -0.04}, "r²SCAN+rVV10": {"zero-point_energy_above_the_free_gas's_eV": 0.05, "gas's_wavenumbers_per_cm": [70, 90, 170, 190, 240, 1990], "gas's_bonds_Å": [1.161], "nearest_contacts_Å": "N···O 2.75, N···O 2.79, N···Si 2.86, O···O 2.90, N···O 2.93, N···O 2.94", "gas's_Bader_charge": -0.02, "gas's_share_of_its_free_spin": 0.95, "from_its_centre_to_the_untouched_film's_nearest_atom_Å": 2.6, "film's_largest_move_Å": "O 0.11", "film's_strain_energy_eV": 0.04, "film's_bonds_changed": "none", "gas's_atoms_from_its_centre_Å": "N -0.08 -0.31 0.53; O 0.07 0.27 -0.46", "film's_atoms_within_4_Å_of_that_centre": "O 1.87 1.47 1.29; O -2.94 -0.26 -0.07; O -2.09 1.66 1.33; O -1.81 -0.91 -2.33; O -0.56 -2.83 -1.20; Si 1.73 0.49 2.60; O 0.99 -2.86 0.93; O 1.10 -1.17 -2.81; Si -2.97 -0.02 -1.68; Si -0.31 -3.52 0.22; O 1.33 1.64 -2.94; N 0.33 0.35 3.60; N 2.38 -1.14 2.50; Si -3.38 0.75 1.13; O -0.61 3.57 0.66; Si 2.76 2.43 0.29; Si -1.85 -2.52 -2.11; O 3.07 1.87 -1.18; Si 1.01 0.24 -3.69; Si 1.46 -2.57 2.46; N -1.73 -3.27 1.15; Si -1.53 3.06 1.88; O -2.96 1.56 -2.00"}}, "cell 5": {"energy_above_the_free_gas_eV": {"r²SCAN+rVV10": -0.23, "rev-vdW-DF2": -0.15, "PBE0-D3(BJ)": -0.12, "r²SCAN": 0.04}, "r²SCAN+rVV10": {"zero-point_energy_above_the_free_gas's_eV": 0.03, "gas's_wavenumbers_per_cm": ["soft", 90, 90, 140, 190, 1960], "gas's_bonds_Å": [1.168], "nearest_contacts_Å": "N···O 2.72, O···O 2.74, N···O 2.84, N···N 2.98, O···O 3.01, N···O 3.02", "gas's_Bader_charge": -0.03, "gas's_share_of_its_free_spin": 0.99, "from_its_centre_to_the_untouched_film's_nearest_atom_Å": 2.79, "film's_largest_move_Å": "O 0.06", "film's_strain_energy_eV": 0.02, "film's_bonds_changed": "none", "gas's_atoms_from_its_centre_Å": "N -0.32 -0.38 0.38; O 0.28 0.33 -0.33", "film's_atoms_within_4_Å_of_that_centre": "O 1.08 -2.60 -0.32; O -1.50 2.14 -1.35; O -2.99 0.21 -0.38; N 1.56 -1.15 2.55; Si -2.53 0.95 -1.76; O -1.93 -0.24 -2.70; O 1.61 1.51 2.52; O -0.76 0.34 3.28; Si 0.88 0.29 3.27; O 2.74 2.03 0.19; O 2.38 0.58 -2.47; O 0.57 3.55 -0.27; Si 0.11 -3.63 0.46; Si 2.67 -2.57 -0.65; O -0.18 -3.22 2.02; O 3.37 -1.70 0.46; O -1.28 -3.61 -0.31; Si -0.96 3.65 -1.10; Si 3.21 -1.16 1.97; Si 3.05 1.77 1.80"}}}, "notes_on_the_results": {"doubts": ["At cell 5's lowest site, the relaxation stopped at its limit, with forces of up to 0.03 eV/Å."]}, "run_times": ["r²SCAN+rVV10 relaxation and vibrations of the free gas, in VASP (2 atoms): 623 s on 16 vCPUs (Intel Xeon).", "single points in r²SCAN+rVV10, then rev-vdW-DF2, then r²SCAN, then PBE0-D3(BJ), in VASP, 16 runs (2 to 112 atoms): 379 to 2,930 s each on 16 vCPUs (AMD EPYC, Intel Xeon).", "r²SCAN+rVV10 relaxation of the film alone, in VASP, 10 runs (110 atoms): 214 to 403 s each on 16 vCPUs (AMD EPYC, Intel Xeon).", "the search for sites and paths with the learned potential PET-MAD-S 1.6, 5 runs (112 atoms): 2,065 to 6,529 s each on 16 vCPUs (AMD EPYC, Intel Xeon).", "r²SCAN+rVV10 relaxation of the gas at a site, in VASP, 30 runs (112 atoms): 440 to 2,681 s each on 16 vCPUs (AMD EPYC, Intel Xeon).", "r²SCAN+rVV10 search for the saddle at a top, in VASP, 22 runs (112 atoms): 735 to 3,739 s each on 16 vCPUs (AMD EPYC, Intel Xeon).", "r²SCAN+rVV10 relaxations from both sides of the highest top, in VASP, 6 runs (112 atoms): 1,926 to 5,450 s each on 16 vCPUs (AMD EPYC, Intel Xeon).", "single points in r²SCAN+rVV10, in VASP, 10 runs (110 atoms): 183 to 368 s each on 16 vCPUs (AMD EPYC, Intel Xeon).", "r²SCAN+rVV10 vibrations of the gas in the held film, in VASP, 10 runs (112 atoms): 1,394 to 3,369 s each on 16 vCPUs (AMD EPYC, Intel Xeon)."]}